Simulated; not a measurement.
{"formula": "Sr(NO3)2", "space_group": "Fdd2", "property": "lattice thermal conductivity", "of": {"temperature_K": 300}, "method": {"name": "harmonic phonons by finite displacements in r²SCAN", "program": "Our DFT code for the forces and phonopy 4.13 for the interpolation, with our own scripts for the force constants and sums", "known_error": "In our tests of r²SCAN, 11 of 136 crystals with a measured structure had an imaginary mode, and in 7 crystals whose lowest mode was at 20i to 73i cm⁻¹, VASP's lay within 9 cm⁻¹ of it."}, "notes": ["Wavevectors q are in the reciprocal axes of the conventional cell.", "The remaining notes are on the crystal's structure and ground state.", "The gap in r²SCAN is typically 20 to 30% too narrow, by our tests."], "caution": "Some of these results are doubtful; see the notes after them.", "structure": {"cell": {"a": 11.276, "b": 12.289, "c": 6.965}, "sites": [["Sr", "8a", 0, 0, 0], ["N", "16b", 0.0265, 0.215, 0.6307], ["O", "16b", 0.0186, 0.3642, 0.2162], ["O", "16b", 0.0352, 0.1994, 0.1182], ["O", "16b", 0.1235, 0.4601, 0.8096]], "relaxed_in": "r²SCAN", "starting_structure": "a calculated one from the Alexandria database"}, "values": {"conductivity_W_per_m_K": null}, "ground_state": {"method": "r²SCAN", "program": "our DFT code", "energy_above_hull_meV_per_atom": 29, "magnetic_order": "none"}, "notes_on_the_results": {"notes": ["No conductivity was calculated, since the Boltzmann equation needs every phonon to be real.", "There are imaginary modes at 1 of the 5 wavevectors that were calculated. The lowest calculated mode is 18i cm⁻¹ at the zone-boundary point q = (0, 0, 1). It has 79% of its kinetic energy on O and 13% on Sr. O moves furthest. So the crystal would probably distort at 0 K, unless zero-point motion prevents it. Heat can make such a structure stable, which harmonic phonons can't show.", "The remaining notes are on the crystal's structure and ground state.", "The crystal lies 29 meV per atom above another structure of this formula, a measured one (COD 9011344) in space group Pa-3."]}, "run_times": {"this_property": ["Our DFT code, r²SCAN single point, 29 runs (18 atoms, 48 k-points): 13 to 18 s each on 4 vCPUs (AMD EPYC), summing to 7.6 min.", "Our DFT code, r²SCAN single point, 96 runs (36 atoms, 24 k-points): 7 to 19 s each on 16 vCPUs, summing to 17 min.", "Our DFT code, r²SCAN DFPT permittivity and Born charges with their ground state (18 atoms, 45 k-points, further k-points of its own for the field's response): 10 s on 16 vCPUs (AMD EPYC).", "phonopy, phonon spectrum and thermal properties from given force constants (18 atoms): 7 s on 4 vCPUs (AMD EPYC).", "phonopy, phonon density of states from given force constants (18 atoms): 4 s on 4 vCPUs (AMD EPYC).", "Together these used 5.0 vCPU-hours."]}}